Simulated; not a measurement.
{"formula": "CaUO4", "space_group": "R-3m", "property": "electric field gradients and quadrupole couplings", "method": {"name": "r²SCAN", "program": "dft", "known_error": "In our tests on 74 crystals, 83 quadrupole couplings of various elements lay typically 10% from the measured ones, and within 25% four times in five, though small ones can be far off."}, "notes": ["The gradients are for atoms at rest. Vzz is the tensor's principal value of largest size. A coupling is the size of eQVzz/h, for the isotope's tabulated quadrupole moment Q (Stone, IAEA, INDC(NDS)-0833, 2021). A site's number counts its element's sites in the structure's order. The gradients are calculated with harder PAW data than usual, which can change the gradients at elements other than U by about a tenth.", "Spin–orbit coupling is left out, which can move the gradients at and beside U. In our tests it moved some heavy elements' by next to nothing, and Bi's in Bi₂Se₃ by over half.", "The remaining notes are on the crystal's structure and ground state.", "Where empty 5f levels set the gap, that in r²SCAN can be far narrower than a hybrid functional's, and we haven't tested it against measurement.", "With spin–orbit coupling a gap in r²SCAN is usually too narrow, so it needn't be nearer the real one than the gap without."], "structure": {"cell": {"a": 3.874, "c": 17.617}, "sites": [["Ca", "3a", 0, 0, 0], ["U", "3b", 0, 0, 0.5], ["O", "6c", 0, 0, 0.137], ["O", "6c", 0, 0, 0.3884]], "relaxed_in": "r²SCAN", "starting_structure": "a calculated one from the Materials Project"}, "values": {"sites": {"Ca": {"Vzz_1e21_V_per_m2": -1.18, "asymmetry": 0.0, "isotope": "43Ca", "quadrupole_coupling_size_MHz": 1.17, "highest_NQR_line_MHz": 0.25}, "U": {"Vzz_1e21_V_per_m2": 24.8, "asymmetry": 0.0, "Vzz_axis": "along c (towards a neighbouring O)"}, "O1": {"Vzz_1e21_V_per_m2": -2.33, "asymmetry": 0.0, "isotope": "17O", "quadrupole_coupling_size_MHz": 1.44, "highest_NQR_line_MHz": 0.433}, "O2": {"Vzz_1e21_V_per_m2": 2.24, "asymmetry": 0.0, "isotope": "17O", "quadrupole_coupling_size_MHz": 1.39, "highest_NQR_line_MHz": 0.416}}}, "ground_state": {"method": "r²SCAN", "program": "dft", "energy_above_hull_meV_per_atom": 0, "magnetic_order": "none"}, "run_times": {"this_property": ["r²SCAN single point with electric field gradients (6 atoms, 500 k-points, 800 eV cutoff): 19 s on 4 vCPUs (AMD EPYC)."]}}